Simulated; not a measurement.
{"formula": "Nb2MoRh", "space_group": "P4/mmm", "property": "surface energy and work function", "of": {"face": "(1 0 0)", "terminations": ["2 Nb, with MoRh at 1.61 Å beneath it as cut", "MoRh, with 2 Nb at 1.61 Å beneath it as cut"]}, "method": {"name": "r²SCAN on a slab", "program": "dft", "known_error": "In our r²SCAN tests, work functions were 0.2 eV too low on average and up to 0.7 (37 faces of 16 crystals), and five elements' mean surface energies within 21% of measurement; compounds' are untested."}, "notes": ["The surface stress is rough: in our test on one face of a metal, it went from 0.8 to 1.9 N/m with the mesh and the thickness.", "The slab's two sides differ, so its energy and stress are their means, and any pair of numbers is in the order of the terminations.", "The slab is bare and stoichiometric. A learned potential (PET-OMat) chose its cut and starting positions, from which r²SCAN relaxed it, with its middle held. A reconstruction may have been missed, and no other thickness was tried."], "values": {"mean_surface_energy_J_per_m2": 2.85, "work_function_eV": [4.03, 3.89], "mean_tensile_surface_stress_averaged_over_directions_N_per_m": 1.9, "outer_atoms_move_out_from_slab_middle_A": [{"Nb": -0.07}, {"Mo": -0.21, "Rh": -0.27}]}, "structure": {"cell": {"a": 3.217, "c": 6.308}, "sites": [["Nb", "2g", 0, 0, 0.2444], ["Mo", "1c", 0.5, 0.5, 0], ["Rh", "1d", 0.5, 0.5, 0.5]], "relaxed_in": "r²SCAN", "starting_structure": "a calculated one from the Alexandria database", "slab": {"atoms": 20, "thickness_A": 16.1, "surface_cell": {"a": 3.22, "b": 6.31, "gamma": 90.0}}}, "ground_state": {"method": "r²SCAN", "program": "dft", "energy_above_hull_meV_per_atom": 25, "magnetic_order": "none"}, "notes_on_the_results": {"notes": ["The cut breaks 19.7 Nb–Mo (2.75 Å), 19.7 Nb–Rh (2.79 Å), 9.9 Nb–Nb (3.22 Å), 4.9 Mo–Mo (3.22 Å) and 4.9 Rh–Rh (3.22 Å) bonds per nm², for the two new faces together.", "Another cut of this face gives 2.68 J/m².", "Another cut of this face gives 2.82 J/m²."]}, "run_times": {"this_property": ["The learned potential PET-OMat, first guess at the structure, which DFT may not use (4 atoms): 12 s on 4 vCPUs (AMD EPYC).", "The learned potential PET-OMat, screening and relaxations of candidate slabs, 3 runs (at most 112 atoms): from 27 s (1 face) to 2.0 min (14 faces) on 16 vCPUs, summing to 3.1 min.", "r²SCAN relaxation in a fixed cell (8 atoms, 144 k-points, cell with vacuum, 4 steps): 34 s on 4 vCPUs (Intel Xeon).", "r²SCAN relaxation in a fixed cell, 6 runs (cell with vacuum): from 17 s (16 atoms, 64 k-points, 5 steps) to 76 s (40 atoms, 36 k-points, 6 steps) on 16 vCPUs, summing to 4.9 min.", "r²SCAN single point, 7 runs: from 17 s (4 atoms, 3,179 k-points) to 48 s (8 atoms, 1,785 k-points) on 4 vCPUs (Intel Xeon), summing to 4.0 min.", "r²SCAN single point, 7 runs: from 10 s (8 atoms, 1,701 k-points) to 1.7 min (40 atoms, 72 k-points, cell with vacuum) on 16 vCPUs, summing to 5.8 min.", "Together these used 4.0 vCPU-hours.", "These runs were for 7 cuts of its faces together."]}}